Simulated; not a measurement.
{"formula": "ScPSe3S", "space_group": "P-1", "property": "relaxed structure and formation energy", "method": {"name": "r²SCAN+rVV10", "program": "dft", "known_error": "On layered crystals in our tests, it missed measured formation enthalpies by 0.08 eV per atom and volumes by 1.9% on average. Its competing phases and elements may have used one too. Put on one zero, their energies agreed within 0.13 meV per atom in nine of ten, but about one magnetic run in fifty ended in another state."}, "notes": ["A learned potential took the relaxation's first steps, and DFT finished it. No distortion of lower symmetry was looked for, except any that an order of spins or orbitals brings, so the crystal may be unstable against one.", "The hull is built from a list of measured and predicted phases of these elements, in the same method. Most of those were relaxed by a learned potential and then loosely by DFT, which in a few left the potential's cell as it was.", "In our tests the cohesive energies of 22 transition metals missed by 0.4 eV per atom on average, and a compound carries its elements' errors in proportion.", "A label such as Se1 counts that element's sites, in the structure's order.", "The formation energy is relative to hcp Sc (ferromagnetic in r²SCAN+rVV10, unlike the real metal; the moments lower that metal by about 40 meV per Sc atom), black P (measured enthalpies usually start from red P or else from white P, which lies higher), trigonal Se and orthorhombic S₈.", "The gap in r²SCAN+rVV10 is typically 20 to 30% too narrow, by our tests."], "structure": {"cell": {"a": 6.424, "b": 6.786, "c": 6.842, "alpha": 82.55, "beta": 88.5, "gamma": 81.86}, "sites": [["Sc", "2i", 0.2057, 0.193, 0.0664], ["P", "2i", 0.3141, 0.7735, 0.8087], ["Se", "2i", 0.0792, 0.0462, 0.7369], ["Se", "2i", 0.1104, 0.5446, 0.7695], ["Se", "2i", 0.4046, 0.7761, 0.1189], ["S", "2i", 0.4224, 0.2469, 0.3578]], "relaxed_in": "r²SCAN+rVV10", "before_relaxation": {"source": "a calculated one from the Open Quantum Materials Database", "space_group": "P-1", "cell": {"a": 6.483, "b": 6.861, "c": 7.317, "alpha": 85.69, "beta": 88.42, "gamma": 81.59}, "sites": [["Sc", "2i", 0.2033, 0.1953, 0.0618], ["P", "2i", 0.3188, 0.7645, 0.8206], ["Se", "2i", 0.0794, 0.0302, 0.7507], ["Se", "2i", 0.1161, 0.5326, 0.7877], ["Se", "2i", 0.4046, 0.7869, 0.1112], ["S", "2i", 0.4173, 0.2617, 0.3354]]}}, "values": {"formation_energy_eV_per_atom": -0.915, "energy_above_hull_meV_per_atom": 8, "cohesive_energy_eV_per_atom": 4.07, "band_gap_eV": 1.46, "gap_is_direct": false, "least_direct_gap_eV": 1.51, "density_g_per_cm3": 3.91, "volume_Å3_per_atom": 24.4, "magnetic_order": "none", "dimensions_of_bonding": 2, "is_polar": false, "nearest_neighbours_Å": {"P–S": 2.01, "P–Se": 2.21, "Sc–S": 2.55}, "neighbours": {"Sc": "1 S at 2.55 Å and 6 Se at 2.76 to 2.93 Å", "P": "1 S at 2.01 Å and 3 Se (1 at 2.21, 1 at 2.22 and 1 at 2.23 Å)", "Se1": "1 P at 2.23 Å and 2 Sc at 2.76 and 2.82 Å", "Se2": "1 P at 2.21 Å and 2 Sc at 2.82 and 2.93 Å", "Se3": "1 P at 2.22 Å and 2 Sc at 2.80 and 2.92 Å", "S": "1 P at 2.01 Å and 1 Sc at 2.55 Å (P–S–Sc 91°)"}, "shortest_distances_of_other_pairs_Å": {"Sc–P": 3.27}, "lowest_mixture_of_other_formulas": [{"formula": "ScPSe4", "space_group": "P-1", "share_of_atoms": 0.333, "formation_energy_eV_per_atom": -0.862, "structure_is_by_analogy": true}, {"formula": "Sc2S3", "space_group": "Fddd", "share_of_atoms": 0.278, "formation_energy_eV_per_atom": -2.215, "structure_is_from": "the Materials Project"}, {"formula": "P2Se7", "space_group": "P-1", "share_of_atoms": 0.25, "formation_energy_eV_per_atom": -0.041, "structure_is_by_analogy": true}, {"formula": "P2Se3", "space_group": "P2_1/c", "share_of_atoms": 0.139, "formation_energy_eV_per_atom": -0.069, "structure_is_by_analogy": true}], "energy_above_that_mixture_meV_per_atom": 8}, "notes_on_the_results": {"notes": ["Through its 6 Se and 1 S, Sc shares edges with 3 Sc and 3 P, and a corner with 1 P. Through its 3 Se and 1 S, P shares edges with 3 Sc, and a corner with 1 Sc.", "The strongest bonds, judged by their lengths, form layers, and the shortest contact between those is Se–Se at 3.58 Å.", "Another structure of this formula, one from OQMD in space group P-1 too but with its atoms arranged differently, lies 6 meV per atom below the crystal. That structure has a formation energy of −0.921 eV per atom and 24.1 Å³ per atom, and is listed with 12 atoms in its primitive cell. On its own mesh of k-points, that structure's gap is 1.4 eV in r²SCAN+rVV10.", "No moments survive from a start with parallel spins.", "The band gap is indirect, from a point near k = (−0.2, 0.05, 0.11) to a point near k = (0.06, 0.02, 0.27). The least direct gap lies at Γ. Here k is in the reciprocal axes of the conventional cell."]}, "run_times": {"relaxation_and_ground_state": ["The learned potential PET-MAD, first guess at the structure, which DFT may not use (12 atoms): 15 s on 4 vCPUs (AMD EPYC).", "r²SCAN+rVV10 single point (12 atoms, 36 k-points, spin-polarised): 10 s on 16 vCPUs (AMD EPYC).", "r²SCAN+rVV10 relaxation, 2 runs (12 atoms): 17 s (144 k-points, 2 steps) and 22 s (36 k-points, 9 steps) on 16 vCPUs (AMD EPYC).", "r²SCAN+rVV10 single point with band energies, 3 runs (12 atoms, 36 k-points): from 8 s (bands at 30 k-points) to 15 s (bands at 126 k-points) on 16 vCPUs (AMD EPYC), summing to 32 s.", "Together these used 23 vCPU-minutes."]}}